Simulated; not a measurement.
{"material": "amorphous Ti₀.₇Ta₀.₃O₂.₁₅ on GaN", "family": "amorphous insulators on GaN and silicon carbide", "design": {"channel": "GaN", "host": "Ti", "guest": "Ta", "share": 0.3, "nitrogen": 0}, "what": "one periodic stack of amorphous Ti₀.₇Ta₀.₃O₂.₁₅ and GaN(0001), with two interfaces", "formula": "Ga120Ta10Ti24H18N120O82", "method": "Quenched from the melt with the learned potential PET-MAD, and partly relaxed in r²SCAN with the channel's inner planes held. The barriers use this stack's line-up, HSE06 edges for the channel, and dielectric-dependent PBE0 edges for the vibrating glass. The channel is two mirrored halves, whose backs are capped with hydrogen and face each other across a gap.", "check_against_measurements": {"summary": "Barriers for holes were compared with 18 photoemission values from three groups, mostly of simple oxides on GaN. A change of insulator within one group's values was 0.63 eV off, against 1.03 eV for predicting no change, but among the metal oxides alone it was hardly better than predicting no change. Barriers for electrons failed the same check (1.6 eV off, no better than no change), and oxynitrides, the interface's own dipole and the other properties are unchecked.", "properties": {"barrier for holes": {"bar": "missed, with an error in a change of 0.63 eV, where 0.5 was allowed and predicting no change gives 1.03", "least_change_taken_as_resolved": "0.65 eV"}}, "failed": {"barrier for electrons": "an error in a change of 1.63 eV, against a bar of 0.50 and 1.60 for predicting no change"}}, "known_limit": "Against 12 measured cases on GaN and SiC, ten of this method's conduction edges were within about 0.8 eV, as often high as low. MgO's was about 3 eV too low, and that of an oxide of Al and Ti 1.5 eV too high. So a change in the barrier for electrons between insulators was no better than predicting none.", "caveats": ["By our own rule, a cell is partly crystallised if its cations' strongest Bragg peak is over half a perfect crystal's. Glassy ones have 0.15 to 0.4 of it, and some lie between.", "The hybrid's gaps of these glasses can miss those of real films by about 2 eV either way. Silica's is 9.9 eV against a measured 8.9 (Afanas'ev and Stesmans, 2000), and MgO's barriers on GaN are 2.3 eV for holes and 0.1 for electrons, against a measured 1.2 and 2.8 (Supardan and colleagues, 2019)."], "against_photoemission": "This very pair wasn't compared. In the check's TiO₂ on GaN, the insulator's conduction edge over the channel's valence edge is 0.53 eV above one group's measured value, and the barrier for holes is 0.34 eV above one group's measured value. This design may miss by another amount.", "quench_ps": 13.8, "partly_crystallised": false, "strongest_bragg_peak_of_the_cations": 0.211, "barriers_ev": {"electrons": 0.816, "holes": 0.906}, "r2scan_gap_at_one_k_point_ev": 2.392, "largest_force_left_ev_angstrom": 0.284, "structure_from_learned_potential": {"lattice_angstrom": [[9.567, 5.524, 0.0], [-9.567, 5.524, 0.0], [0.0, 0.0, 46.473]], "sites_fractional": [["Ga", 0.9983, 0.5035, 0.6026], ["Ga", 0.1653, 0.8359, 0.6041], ["Ga", 0.002, 0.0043, 0.6033], ["Ga", 0.1654, 0.335, 0.6011], ["Ga", 0.3309, 0.6674, 0.6046], ["Ga", 0.3311, 0.1709, 0.6041], ["Ga", 0.4963, 0.507, 0.6017], ["Ga", 0.6674, 0.8374, 0.6038], ["Ga", 0.4997, 0.0081, 0.6062], ["Ga", 0.6703, 0.3363, 0.601], ["Ga", 0.8325, 0.6683, 0.6029], ["Ga", 0.8347, 0.1709, 0.604], ["N", 0.1652, 0.6705, 0.5895], ["N", 0.3318, 0.0033, 0.5909], ["N", 0.1674, 0.1679, 0.5886], ["N", 0.3281, 0.5032, 0.5881], ["N", 0.4985, 0.8384, 0.592], ["N", 0.5003, 0.3384, 0.5905], ["N", 0.6677, 0.6714, 0.5895], ["N", 0.8356, 0.0045, 0.5901], ["N", 0.6667, 0.1667, 0.5895], ["N", 0.8333, 0.5033, 0.5885], ["N", 0.999, 0.8356, 0.59], ["N", 0.9988, 0.3375, 0.5895], ["Ga", 0.1667, 0.6673, 0.548], ["Ga", 0.3333, 0.0002, 0.5485], ["Ga", 0.1669, 0.1662, 0.5473], ["Ga", 0.3323, 0.5008, 0.547], ["Ga", 0.4995, 0.8342, 0.549], ["Ga", 0.4996, 0.3337, 0.5479], ["Ga", 0.6674, 0.6677, 0.5477], ["Ga", 0.834, 0.0008, 0.5481], ["Ga", 0.6665, 0.1655, 0.5478], ["Ga", 0.8339, 0.5008, 0.5471], ["Ga", 0.0003, 0.8337, 0.548], ["Ga", 0.9995, 0.3338, 0.5477], ["N", 0.0, 0.5, 0.5341], ["N", 0.1667, 0.8333, 0.5341], ["N", 0.0, 0.0, 0.5341], ["N", 0.1667, 0.3333, 0.5341], ["N", 0.3333, 0.6667, 0.5341], ["N", 0.3333, 0.1667, 0.5341], ["N", 0.5, 0.5, 0.5341], ["N", 0.6667, 0.8333, 0.5341], ["N", 0.5, 0.0, 0.5341], ["N", 0.6667, 0.3333, 0.5341], ["N", 0.8333, 0.6667, 0.5341], ["N", 0.8333, 0.1667, 0.5341], ["Ga", 0.0, 0.5, 0.492], ["Ga", 0.1667, 0.8333, 0.492], ["Ga", 0.0, 0.0, 0.492], ["Ga", 0.1667, 0.3333, 0.492], ["Ga", 0.3333, 0.6667, 0.492], ["Ga", 0.3333, 0.1667, 0.492], ["Ga", 0.5, 0.5, 0.492], ["Ga", 0.6667, 0.8333, 0.492], ["Ga", 0.5, 0.0, 0.492], ["Ga", 0.6667, 0.3333, 0.492], ["Ga", 0.8333, 0.6667, 0.492], ["Ga", 0.8333, 0.1667, 0.492], ["N", 0.1667, 0.6667, 0.4782], ["N", 0.3333, 1.0, 0.4782], ["N", 0.1667, 0.1667, 0.4782], ["N", 0.3333, 0.5, 0.4782], ["N", 0.5, 0.8333, 0.4782], ["N", 0.5, 0.3333, 0.4782], ["N", 0.6667, 0.6667, 0.4782], ["N", 0.8333, 1.0, 0.4782], ["N", 0.6667, 0.1667, 0.4782], ["N", 0.8333, 0.5, 0.4782], ["N", 0.0, 0.8333, 0.4782], ["N", 1.0, 0.3333, 0.4782], ["Ga", 0.1667, 0.6667, 0.4361], ["Ga", 0.3333, 1.0, 0.4361], ["Ga", 0.1667, 0.1667, 0.4361], ["Ga", 0.3333, 0.5, 0.4361], ["Ga", 0.5, 0.8333, 0.4361], ["Ga", 0.5, 0.3333, 0.4361], ["Ga", 0.6667, 0.6667, 0.4361], ["Ga", 0.8333, 1.0, 0.4361], ["Ga", 0.6667, 0.1667, 0.4361], ["Ga", 0.8333, 0.5, 0.4361], ["Ga", 0.0, 0.8333, 0.4361], ["Ga", 1.0, 0.3333, 0.4361], ["N", 0.0, 0.5, 0.4223], ["N", 0.1667, 0.8333, 0.4223], ["N", 0.0, 0.0, 0.4223], ["N", 0.1667, 0.3333, 0.4223], ["N", 0.3333, 0.6667, 0.4223], ["N", 0.3333, 0.1667, 0.4223], ["N", 0.5, 0.5, 0.4223], ["N", 0.6667, 0.8333, 0.4223], ["N", 0.5, 0.0, 0.4223], ["N", 0.6667, 0.3333, 0.4223], ["N", 0.8333, 0.6667, 0.4223], ["N", 0.8333, 0.1667, 0.4223], ["Ga", 0.0, 0.5, 0.3802], ["Ga", 0.1667, 0.8333, 0.3802], ["Ga", 0.0, 0.0, 0.3802], ["Ga", 0.1667, 0.3333, 0.3802], ["Ga", 0.3333, 0.6667, 0.3802], ["Ga", 0.3333, 0.1667, 0.3802], ["Ga", 0.5, 0.5, 0.3802], ["Ga", 0.6667, 0.8333, 0.3802], ["Ga", 0.5, 0.0, 0.3802], ["Ga", 0.6667, 0.3333, 0.3802], ["Ga", 0.8333, 0.6667, 0.3802], ["Ga", 0.8333, 0.1667, 0.3802], ["N", 0.1667, 0.6667, 0.3664], ["N", 0.3333, 1.0, 0.3664], ["N", 0.1667, 0.1667, 0.3664], ["N", 0.3333, 0.5, 0.3664], ["N", 0.5, 0.8333, 0.3664], ["N", 0.5, 0.3333, 0.3664], ["N", 0.6667, 0.6667, 0.3664], ["N", 0.8333, 1.0, 0.3664], ["N", 0.6667, 0.1667, 0.3664], ["N", 0.8333, 0.5, 0.3664], ["N", 0.0, 0.8333, 0.3664], ["N", 1.0, 0.3333, 0.3664], ["H", 0.3333, 1.0, 0.3445], ["H", 0.1667, 0.1667, 0.3445], ["H", 0.3333, 0.5, 0.3445], ["H", 0.5, 0.8333, 0.3445], ["H", 0.6667, 0.6667, 0.3445], ["H", 0.6667, 0.1667, 0.3445], ["H", 0.8333, 0.5, 0.3445], ["H", 0.0, 0.8333, 0.3445], ["H", 1.0, 0.3333, 0.3445], ["Ga", 0.0034, 0.499, 0.9986], ["Ga", 0.1682, 0.8317, 0.001], ["Ga", 0.0043, 0.0022, 0.0001], ["Ga", 0.1718, 0.3372, 0.9991], ["Ga", 0.3363, 0.6685, 0.0024], ["Ga", 0.3365, 0.1634, 0.9989], ["Ga", 0.5018, 0.498, 0.001], ["Ga", 0.6665, 0.8371, 0.0017], ["Ga", 0.5031, 0.0018, 0.9992], ["Ga", 0.6641, 0.3301, 0.0005], ["Ga", 0.8338, 0.6664, 0.0002], ["Ga", 0.8345, 0.1696, 0.9999], ["N", 0.1668, 0.6641, 0.0141], ["N", 0.3363, 0.9981, 0.0145], ["N", 0.1706, 0.1688, 0.0124], ["N", 0.3361, 0.5009, 0.015], ["N", 0.5021, 0.8372, 0.0145], ["N", 0.4988, 0.331, 0.0142], ["N", 0.6676, 0.6686, 0.0138], ["N", 0.8369, 0.0034, 0.0137], ["N", 0.6671, 0.165, 0.0145], ["N", 0.8347, 0.4992, 0.0124], ["N", 0.0013, 0.8334, 0.0138], ["N", 0.0034, 0.3333, 0.0132], ["Ga", 0.1663, 0.666, 0.0559], ["Ga", 0.3344, 0.0001, 0.0558], ["Ga", 0.1678, 0.1674, 0.0551], ["Ga", 0.3336, 0.4996, 0.0562], ["Ga", 0.5004, 0.8347, 0.0563], ["Ga", 0.4995, 0.3325, 0.0559], ["Ga", 0.6666, 0.6668, 0.0559], ["Ga", 0.8343, 0.0011, 0.0558], ["Ga", 0.6664, 0.1659, 0.0559], ["Ga", 0.8338, 0.4997, 0.0552], ["Ga", 0.0003, 0.8335, 0.0558], ["Ga", 0.0008, 0.3335, 0.0553], ["N", 0.0, 0.5, 0.0697], ["N", 0.1667, 0.8333, 0.0697], ["N", 0.0, 0.0, 0.0697], ["N", 0.1667, 0.3333, 0.0697], ["N", 0.3333, 0.6667, 0.0697], ["N", 0.3333, 0.1667, 0.0697], ["N", 0.5, 0.5, 0.0697], ["N", 0.6667, 0.8333, 0.0697], ["N", 0.5, 0.0, 0.0697], ["N", 0.6667, 0.3333, 0.0697], ["N", 0.8333, 0.6667, 0.0697], ["N", 0.8333, 0.1667, 0.0697], ["Ga", 0.0, 0.5, 0.1118], ["Ga", 0.1667, 0.8333, 0.1118], ["Ga", 0.0, 0.0, 0.1118], ["Ga", 0.1667, 0.3333, 0.1118], ["Ga", 0.3333, 0.6667, 0.1118], ["Ga", 0.3333, 0.1667, 0.1118], ["Ga", 0.5, 0.5, 0.1118], ["Ga", 0.6667, 0.8333, 0.1118], ["Ga", 0.5, 0.0, 0.1118], ["Ga", 0.6667, 0.3333, 0.1118], ["Ga", 0.8333, 0.6667, 0.1118], ["Ga", 0.8333, 0.1667, 0.1118], ["N", 0.1667, 0.6667, 0.1255], ["N", 0.3333, 1.0, 0.1255], ["N", 0.1667, 0.1667, 0.1255], ["N", 0.3333, 0.5, 0.1255], ["N", 0.5, 0.8333, 0.1255], ["N", 0.5, 0.3333, 0.1255], ["N", 0.6667, 0.6667, 0.1255], ["N", 0.8333, 1.0, 0.1255], ["N", 0.6667, 0.1667, 0.1255], ["N", 0.8333, 0.5, 0.1255], ["N", 0.0, 0.8333, 0.1255], ["N", 1.0, 0.3333, 0.1255], ["Ga", 0.1667, 0.6667, 0.1677], ["Ga", 0.3333, 1.0, 0.1677], ["Ga", 0.1667, 0.1667, 0.1677], ["Ga", 0.3333, 0.5, 0.1677], ["Ga", 0.5, 0.8333, 0.1677], ["Ga", 0.5, 0.3333, 0.1677], ["Ga", 0.6667, 0.6667, 0.1677], ["Ga", 0.8333, 1.0, 0.1677], ["Ga", 0.6667, 0.1667, 0.1677], ["Ga", 0.8333, 0.5, 0.1677], ["Ga", 0.0, 0.8333, 0.1677], ["Ga", 1.0, 0.3333, 0.1677], ["N", 0.0, 0.5, 0.1814], ["N", 0.1667, 0.8333, 0.1814], ["N", 0.0, 0.0, 0.1814], ["N", 0.1667, 0.3333, 0.1814], ["N", 0.3333, 0.6667, 0.1814], ["N", 0.3333, 0.1667, 0.1814], ["N", 0.5, 0.5, 0.1814], ["N", 0.6667, 0.8333, 0.1814], ["N", 0.5, 0.0, 0.1814], ["N", 0.6667, 0.3333, 0.1814], ["N", 0.8333, 0.6667, 0.1814], ["N", 0.8333, 0.1667, 0.1814], ["Ga", 0.0, 0.5, 0.2235], ["Ga", 0.1667, 0.8333, 0.2235], ["Ga", 0.0, 0.0, 0.2235], ["Ga", 0.1667, 0.3333, 0.2235], ["Ga", 0.3333, 0.6667, 0.2235], ["Ga", 0.3333, 0.1667, 0.2235], ["Ga", 0.5, 0.5, 0.2235], ["Ga", 0.6667, 0.8333, 0.2235], ["Ga", 0.5, 0.0, 0.2235], ["Ga", 0.6667, 0.3333, 0.2235], ["Ga", 0.8333, 0.6667, 0.2235], ["Ga", 0.8333, 0.1667, 0.2235], ["N", 0.1667, 0.6667, 0.2373], ["N", 0.3333, 1.0, 0.2373], ["N", 0.1667, 0.1667, 0.2373], ["N", 0.3333, 0.5, 0.2373], ["N", 0.5, 0.8333, 0.2373], ["N", 0.5, 0.3333, 0.2373], ["N", 0.6667, 0.6667, 0.2373], ["N", 0.8333, 1.0, 0.2373], ["N", 0.6667, 0.1667, 0.2373], ["N", 0.8333, 0.5, 0.2373], ["N", 0.0, 0.8333, 0.2373], ["N", 1.0, 0.3333, 0.2373], ["H", 0.3333, 1.0, 0.2593], ["H", 0.1667, 0.1667, 0.2593], ["H", 0.3333, 0.5, 0.2593], ["H", 0.5, 0.8333, 0.2593], ["H", 0.6667, 0.6667, 0.2593], ["H", 0.6667, 0.1667, 0.2593], ["H", 0.8333, 0.5, 0.2593], ["H", 0.0, 0.8333, 0.2593], ["H", 1.0, 0.3333, 0.2593], ["O", 0.3459, 0.1969, 0.6446], ["O", 0.7598, 0.8733, 0.7358], ["O", 0.1874, 0.5206, 0.8553], ["Ti", 0.6305, 0.3319, 0.8034], ["O", 0.0524, 0.7954, 0.8539], ["O", 0.2707, 0.2762, 0.8886], ["O", 0.6937, 0.3359, 0.6409], ["O", 0.3784, 0.8094, 0.9146], ["Ta", 0.3683, 0.5284, 0.9433], ["O", 0.6416, 0.5869, 0.7459], ["Ti", 1.0, 0.4629, 0.9225], ["O", 0.2619, 0.0025, 0.9076], ["Ti", 0.1644, 0.365, 0.8794], ["O", 0.0239, 0.3262, 0.9028], ["Ta", 0.1725, 0.205, 0.6703], ["O", 0.9846, 0.9877, 0.96], ["Ta", 0.6423, 0.6809, 0.8829], ["O", 0.6137, 0.4938, 0.7949], ["O", 0.2091, 0.3802, 0.9603], ["Ti", 0.8597, 0.2085, 0.6802], ["O", 0.2862, 0.6712, 0.6427], ["O", 0.5338, 0.9034, 0.7652], ["O", 0.0199, 0.0017, 0.8198], ["O", 0.8536, 0.1901, 0.643], ["O", 0.9862, 0.5211, 0.6429], ["O", 0.3315, 0.1139, 0.961], ["Ti", 0.142, 0.6567, 0.6622], ["O", 0.5268, 0.2329, 0.701], ["O", 0.2929, 0.7763, 0.8593], ["O", 0.6883, 0.8612, 0.6427], ["O", 0.3194, 0.8672, 0.8], ["O", 0.0002, 0.6877, 0.6881], ["Ti", 0.0929, 0.6586, 0.8644], ["Ti", 0.0622, 0.632, 0.7243], ["Ti", 0.7101, 0.8692, 0.6797], ["O", 0.103, 0.2719, 0.8431], ["O", 0.4892, 0.158, 0.7987], ["O", 0.1846, 0.8271, 0.9618], ["Ta", 0.7255, 0.3901, 0.8755], ["O", 0.8417, 0.3661, 0.6874], ["O", 0.0233, 0.2043, 0.6896], ["O", 0.4227, 0.3536, 0.747], ["O", 0.3323, 0.0864, 0.8491], ["O", 0.6315, 0.2891, 0.9624], ["Ti", 0.4609, 0.4948, 0.7734], ["Ti", 0.4124, 0.0125, 0.8241], ["O", 0.5059, 0.996, 0.9573], ["Ta", 0.3509, 0.1617, 0.8855], ["O", 0.8124, 0.0377, 0.7932], ["Ti", 0.8895, 0.3253, 0.7706], ["O", 0.0375, 0.0113, 0.6428], ["O", 0.587, 0.4392, 0.6657], ["Ta", 0.588, 0.3824, 0.7283], ["Ta", 0.3438, 0.7516, 0.7729], ["O", 0.8355, 0.0555, 0.8519], ["O", 0.1588, 0.0287, 0.689], ["Ti", 0.7935, 0.6409, 0.7783], ["O", 0.796, 0.3352, 0.8018], ["Ti", 0.374, 0.6975, 0.8794], ["Ti", 0.6836, 0.0463, 0.8688], ["O", 0.6171, 0.3569, 0.842], ["Ti", 0.5109, 0.2179, 0.6608], ["O", 0.5768, 0.8453, 0.8823], ["Ti", 0.5492, 0.8696, 0.9265], ["Ti", 0.6953, 0.2068, 0.9395], ["O", 0.835, 0.6513, 0.6424], ["O", 0.2236, 0.7495, 0.7445], ["O", 0.4673, 0.564, 0.6371], ["O", 0.8014, 0.1733, 0.7475], ["O", 0.8155, 0.8372, 0.9048], ["O", 0.8643, 0.8408, 0.6871], ["O", 0.4229, 0.6305, 0.7637], ["O", 0.6728, 0.5332, 0.8895], ["O", 0.5347, 0.2457, 0.8974], ["Ta", 0.827, 0.8399, 0.9443], ["O", 0.7702, 0.7549, 0.8506], ["O", 0.8087, 0.3776, 0.9163], ["O", 0.3264, 0.422, 0.8019], ["O", 0.0214, 0.3057, 0.7941], ["O", 0.4946, 0.4877, 0.9614], ["O", 0.087, 0.6294, 0.9023], ["O", 0.2854, 0.5265, 0.9054], ["O", 0.4713, 0.6064, 0.8632], ["O", 0.3259, 0.363, 0.6875], ["O", 0.683, 0.8659, 0.9607], ["O", 0.7428, 0.2309, 0.8684], ["O", 0.745, 0.5349, 0.7052], ["O", 0.164, 0.3048, 0.6394], ["Ti", 0.7221, 0.9884, 0.7595], ["Ti", 0.182, 0.4363, 0.8158], ["O", 0.9037, 0.5126, 0.8607], ["O", 0.3794, 0.678, 0.9633], ["O", 0.6798, 0.3527, 0.7567], ["O", 0.9223, 0.6584, 0.8054], ["O", 0.8229, 0.6862, 0.9606], ["Ti", 0.4821, 0.5207, 0.6724], ["Ta", 0.9258, 0.8079, 0.8279], ["Ta", 0.8031, 0.5003, 0.6675], ["O", 0.5544, 0.0067, 0.8405], ["O", 0.2183, 0.5965, 0.7973], ["O", 0.5017, 0.0679, 0.644], ["O", 0.7213, 0.0326, 0.6909], ["O", 0.976, 0.4826, 0.7478], ["O", 0.8181, 0.1912, 0.9608], ["Ti", 0.3199, 0.9667, 0.9431], ["O", 0.7957, 0.7837, 0.7931], ["O", 0.0223, 0.4998, 0.9593], ["O", 0.5491, 0.6825, 0.9205], ["O", 0.9146, 0.7215, 0.7441], ["Ti", 0.0397, 0.8816, 0.6691], ["Ti", 0.9496, 0.1214, 0.8213], ["Ti", 0.7829, 0.7302, 0.7222], ["O", 0.1572, 0.5919, 0.6981], ["O", 0.5871, 0.6864, 0.6929], ["O", 0.1501, 0.8265, 0.6448], ["O", 0.6574, 0.0534, 0.9117]]}, "structure_after_r2scan": {"lattice_angstrom": [[9.567, 5.524, 0.0], [-9.567, 5.524, 0.0], [0.0, 0.0, 46.473]], "sites_fractional": [["Ga", 0.9977, 0.5019, 0.6029], ["Ga", 0.1638, 0.8344, 0.6029], ["Ga", 0.0037, 0.0035, 0.6048], ["Ga", 0.1664, 0.3341, 0.6018], ["Ga", 0.3299, 0.6675, 0.605], ["Ga", 0.3323, 0.1704, 0.6045], ["Ga", 0.4978, 0.5028, 0.6016], ["Ga", 0.669, 0.8354, 0.604], ["Ga", 0.4984, 0.0038, 0.6058], ["Ga", 0.6645, 0.3322, 0.6004], ["Ga", 0.8292, 0.6642, 0.6036], ["Ga", 0.8333, 0.1667, 0.606], ["N", 0.1642, 0.6676, 0.5896], ["N", 0.332, 0.0025, 0.5907], ["N", 0.1679, 0.1671, 0.5891], ["N", 0.3308, 0.5041, 0.5893], ["N", 0.4992, 0.836, 0.5921], ["N", 0.498, 0.3348, 0.5893], ["N", 0.6665, 0.6688, 0.5894], ["N", 0.8368, 0.0033, 0.5908], ["N", 0.6667, 0.1646, 0.5902], ["N", 0.8318, 0.4994, 0.5889], ["N", 0.9955, 0.8328, 0.5904], ["N", 0.9972, 0.3347, 0.5906], ["Ga", 0.1666, 0.6667, 0.5479], ["Ga", 0.3336, 0.0008, 0.5484], ["Ga", 0.1669, 0.166, 0.5477], ["Ga", 0.3327, 0.501, 0.5476], ["Ga", 0.4997, 0.8338, 0.549], ["Ga", 0.4989, 0.3331, 0.5475], ["Ga", 0.6673, 0.6675, 0.5477], ["Ga", 0.8345, 0.0009, 0.5486], ["Ga", 0.6669, 0.1653, 0.5482], ["Ga", 0.8337, 0.5005, 0.5473], ["Ga", 0.9992, 0.8336, 0.5482], ["Ga", 0.9989, 0.3331, 0.5483], ["N", 0.0, 0.5, 0.5341], ["N", 0.1667, 0.8333, 0.5341], ["N", 0.0, 0.0, 0.5341], ["N", 0.1667, 0.3333, 0.5341], ["N", 0.3333, 0.6667, 0.5341], ["N", 0.3333, 0.1667, 0.5341], ["N", 0.5, 0.5, 0.5341], ["N", 0.6667, 0.8333, 0.5341], ["N", 0.5, 0.0, 0.5341], ["N", 0.6667, 0.3333, 0.5341], ["N", 0.8333, 0.6667, 0.5341], ["N", 0.8333, 0.1667, 0.5341], ["Ga", 0.0, 0.5, 0.492], ["Ga", 0.1667, 0.8333, 0.492], ["Ga", 0.0, 0.0, 0.492], ["Ga", 0.1667, 0.3333, 0.492], ["Ga", 0.3333, 0.6667, 0.492], ["Ga", 0.3333, 0.1667, 0.492], ["Ga", 0.5, 0.5, 0.492], ["Ga", 0.6667, 0.8333, 0.492], ["Ga", 0.5, 0.0, 0.492], ["Ga", 0.6667, 0.3333, 0.492], ["Ga", 0.8333, 0.6667, 0.492], ["Ga", 0.8333, 0.1667, 0.492], ["N", 0.1667, 0.6667, 0.4782], ["N", 0.3333, 1.0, 0.4782], ["N", 0.1667, 0.1667, 0.4782], ["N", 0.3333, 0.5, 0.4782], ["N", 0.5, 0.8333, 0.4782], ["N", 0.5, 0.3333, 0.4782], ["N", 0.6667, 0.6667, 0.4782], ["N", 0.8333, 1.0, 0.4782], ["N", 0.6667, 0.1667, 0.4782], ["N", 0.8333, 0.5, 0.4782], ["N", 0.0, 0.8333, 0.4782], ["N", 1.0, 0.3333, 0.4782], ["Ga", 0.1667, 0.6667, 0.4361], ["Ga", 0.3333, 1.0, 0.4361], ["Ga", 0.1667, 0.1667, 0.4361], ["Ga", 0.3333, 0.5, 0.4361], ["Ga", 0.5, 0.8333, 0.4361], ["Ga", 0.5, 0.3333, 0.4361], ["Ga", 0.6667, 0.6667, 0.4361], ["Ga", 0.8333, 1.0, 0.4361], ["Ga", 0.6667, 0.1667, 0.4361], ["Ga", 0.8333, 0.5, 0.4361], ["Ga", 0.0, 0.8333, 0.4361], ["Ga", 1.0, 0.3333, 0.4361], ["N", 0.0, 0.5, 0.4223], ["N", 0.1667, 0.8333, 0.4223], ["N", 0.0, 0.0, 0.4223], ["N", 0.1667, 0.3333, 0.4223], ["N", 0.3333, 0.6667, 0.4223], ["N", 0.3333, 0.1667, 0.4223], ["N", 0.5, 0.5, 0.4223], ["N", 0.6667, 0.8333, 0.4223], ["N", 0.5, 0.0, 0.4223], ["N", 0.6667, 0.3333, 0.4223], ["N", 0.8333, 0.6667, 0.4223], ["N", 0.8333, 0.1667, 0.4223], ["Ga", 0.0, 0.5, 0.3802], ["Ga", 0.1667, 0.8333, 0.3802], ["Ga", 0.0, 0.0, 0.3802], ["Ga", 0.1667, 0.3333, 0.3802], ["Ga", 0.3333, 0.6667, 0.3802], ["Ga", 0.3333, 0.1667, 0.3802], ["Ga", 0.5, 0.5, 0.3802], ["Ga", 0.6667, 0.8333, 0.3802], ["Ga", 0.5, 0.0, 0.3802], ["Ga", 0.6667, 0.3333, 0.3802], ["Ga", 0.8333, 0.6667, 0.3802], ["Ga", 0.8333, 0.1667, 0.3802], ["N", 0.1667, 0.6667, 0.3664], ["N", 0.3333, 1.0, 0.3664], ["N", 0.1667, 0.1667, 0.3664], ["N", 0.3333, 0.5, 0.3664], ["N", 0.5, 0.8333, 0.3664], ["N", 0.5, 0.3333, 0.3664], ["N", 0.6667, 0.6667, 0.3664], ["N", 0.8333, 1.0, 0.3664], ["N", 0.6667, 0.1667, 0.3664], ["N", 0.8333, 0.5, 0.3664], ["N", 0.0, 0.8333, 0.3664], ["N", 1.0, 0.3333, 0.3664], ["H", 0.3333, 1.0, 0.3445], ["H", 0.1667, 0.1667, 0.3445], ["H", 0.3333, 0.5, 0.3445], ["H", 0.5, 0.8333, 0.3445], ["H", 0.6667, 0.6667, 0.3445], ["H", 0.6667, 0.1667, 0.3445], ["H", 0.8333, 0.5, 0.3445], ["H", 0.0, 0.8333, 0.3445], ["H", 1.0, 0.3333, 0.3445], ["Ga", 0.0015, 0.4968, 0.9986], ["Ga", 0.1674, 0.8304, 0.001], ["Ga", 0.002, 0.9994, 0.0], ["Ga", 0.1705, 0.336, 0.9988], ["Ga", 0.3368, 0.6665, 0.0013], ["Ga", 0.3348, 0.1639, 0.9992], ["Ga", 0.5014, 0.4964, 0.0011], ["Ga", 0.6657, 0.8359, 0.0012], ["Ga", 0.5017, 0.0003, 0.9988], ["Ga", 0.6632, 0.3274, 0.0001], ["Ga", 0.8329, 0.6646, 0.0004], ["Ga", 0.8341, 0.1671, 0.0001], ["N", 0.1672, 0.6627, 0.0135], ["N", 0.3357, 0.9982, 0.0142], ["N", 0.1683, 0.1672, 0.0124], ["N", 0.3355, 0.4995, 0.0147], ["N", 0.5009, 0.8358, 0.014], ["N", 0.499, 0.3297, 0.0142], ["N", 0.6666, 0.6676, 0.0138], ["N", 0.8356, 0.001, 0.0138], ["N", 0.6665, 0.1628, 0.0145], ["N", 0.8332, 0.4972, 0.0125], ["N", 0.0008, 0.8317, 0.0138], ["N", 0.0026, 0.3319, 0.0132], ["Ga", 0.1665, 0.6658, 0.0556], ["Ga", 0.3344, 0.0002, 0.0557], ["Ga", 0.1673, 0.1673, 0.0551], ["Ga", 0.3333, 0.4996, 0.0561], ["Ga", 0.5002, 0.8345, 0.056], ["Ga", 0.4996, 0.3324, 0.0559], ["Ga", 0.6665, 0.6668, 0.0559], ["Ga", 0.8339, 0.0008, 0.0558], ["Ga", 0.6662, 0.1656, 0.0559], ["Ga", 0.8334, 0.4993, 0.0552], ["Ga", 0.0002, 0.8333, 0.0558], ["Ga", 0.0007, 0.3332, 0.0553], ["N", 0.0, 0.5, 0.0697], ["N", 0.1667, 0.8333, 0.0697], ["N", 0.0, 0.0, 0.0697], ["N", 0.1667, 0.3333, 0.0697], ["N", 0.3333, 0.6667, 0.0697], ["N", 0.3333, 0.1667, 0.0697], ["N", 0.5, 0.5, 0.0697], ["N", 0.6667, 0.8333, 0.0697], ["N", 0.5, 0.0, 0.0697], ["N", 0.6667, 0.3333, 0.0697], ["N", 0.8333, 0.6667, 0.0697], ["N", 0.8333, 0.1667, 0.0697], ["Ga", 0.0, 0.5, 0.1118], ["Ga", 0.1667, 0.8333, 0.1118], ["Ga", 0.0, 0.0, 0.1118], ["Ga", 0.1667, 0.3333, 0.1118], ["Ga", 0.3333, 0.6667, 0.1118], ["Ga", 0.3333, 0.1667, 0.1118], ["Ga", 0.5, 0.5, 0.1118], ["Ga", 0.6667, 0.8333, 0.1118], ["Ga", 0.5, 0.0, 0.1118], ["Ga", 0.6667, 0.3333, 0.1118], ["Ga", 0.8333, 0.6667, 0.1118], ["Ga", 0.8333, 0.1667, 0.1118], ["N", 0.1667, 0.6667, 0.1255], ["N", 0.3333, 1.0, 0.1255], ["N", 0.1667, 0.1667, 0.1255], ["N", 0.3333, 0.5, 0.1255], ["N", 0.5, 0.8333, 0.1255], ["N", 0.5, 0.3333, 0.1255], ["N", 0.6667, 0.6667, 0.1255], ["N", 0.8333, 1.0, 0.1255], ["N", 0.6667, 0.1667, 0.1255], ["N", 0.8333, 0.5, 0.1255], ["N", 0.0, 0.8333, 0.1255], ["N", 1.0, 0.3333, 0.1255], ["Ga", 0.1667, 0.6667, 0.1677], ["Ga", 0.3333, 1.0, 0.1677], ["Ga", 0.1667, 0.1667, 0.1677], ["Ga", 0.3333, 0.5, 0.1677], ["Ga", 0.5, 0.8333, 0.1677], ["Ga", 0.5, 0.3333, 0.1677], ["Ga", 0.6667, 0.6667, 0.1677], ["Ga", 0.8333, 1.0, 0.1677], ["Ga", 0.6667, 0.1667, 0.1677], ["Ga", 0.8333, 0.5, 0.1677], ["Ga", 0.0, 0.8333, 0.1677], ["Ga", 1.0, 0.3333, 0.1677], ["N", 0.0, 0.5, 0.1814], ["N", 0.1667, 0.8333, 0.1814], ["N", 0.0, 0.0, 0.1814], ["N", 0.1667, 0.3333, 0.1814], ["N", 0.3333, 0.6667, 0.1814], ["N", 0.3333, 0.1667, 0.1814], ["N", 0.5, 0.5, 0.1814], ["N", 0.6667, 0.8333, 0.1814], ["N", 0.5, 0.0, 0.1814], ["N", 0.6667, 0.3333, 0.1814], ["N", 0.8333, 0.6667, 0.1814], ["N", 0.8333, 0.1667, 0.1814], ["Ga", 0.0, 0.5, 0.2235], ["Ga", 0.1667, 0.8333, 0.2235], ["Ga", 0.0, 0.0, 0.2235], ["Ga", 0.1667, 0.3333, 0.2235], ["Ga", 0.3333, 0.6667, 0.2235], ["Ga", 0.3333, 0.1667, 0.2235], ["Ga", 0.5, 0.5, 0.2235], ["Ga", 0.6667, 0.8333, 0.2235], ["Ga", 0.5, 0.0, 0.2235], ["Ga", 0.6667, 0.3333, 0.2235], ["Ga", 0.8333, 0.6667, 0.2235], ["Ga", 0.8333, 0.1667, 0.2235], ["N", 0.1667, 0.6667, 0.2373], ["N", 0.3333, 1.0, 0.2373], ["N", 0.1667, 0.1667, 0.2373], ["N", 0.3333, 0.5, 0.2373], ["N", 0.5, 0.8333, 0.2373], ["N", 0.5, 0.3333, 0.2373], ["N", 0.6667, 0.6667, 0.2373], ["N", 0.8333, 1.0, 0.2373], ["N", 0.6667, 0.1667, 0.2373], ["N", 0.8333, 0.5, 0.2373], ["N", 0.0, 0.8333, 0.2373], ["N", 1.0, 0.3333, 0.2373], ["H", 0.3333, 1.0, 0.2593], ["H", 0.1667, 0.1667, 0.2593], ["H", 0.3333, 0.5, 0.2593], ["H", 0.5, 0.8333, 0.2593], ["H", 0.6667, 0.6667, 0.2593], ["H", 0.6667, 0.1667, 0.2593], ["H", 0.8333, 0.5, 0.2593], ["H", 0.0, 0.8333, 0.2593], ["H", 1.0, 0.3333, 0.2593], ["O", 0.3527, 0.1944, 0.6451], ["O", 0.7939, 0.8564, 0.7333], ["O", 0.2454, 0.492, 0.8499], ["Ti", 0.6585, 0.3078, 0.7986], ["O", 0.0487, 0.8141, 0.8572], ["O", 0.2415, 0.2326, 0.8834], ["O", 0.658, 0.3263, 0.6407], ["O", 0.3749, 0.767, 0.9114], ["Ta", 0.3686, 0.5179, 0.9424], ["O", 0.6858, 0.567, 0.7406], ["Ti", 0.985, 0.4596, 0.9222], ["O", 0.2771, 0.9898, 0.9053], ["Ti", 0.1577, 0.3425, 0.8752], ["O", 0.0356, 0.3493, 0.8999], ["Ta", 0.1691, 0.205, 0.6707], ["O", 0.9768, 0.9778, 0.9603], ["Ta", 0.6611, 0.678, 0.8827], ["O", 0.6449, 0.4757, 0.791], ["O", 0.2077, 0.3765, 0.9598], ["Ti", 0.8409, 0.1754, 0.6837], ["O", 0.2916, 0.6663, 0.644], ["O", 0.5546, 0.8884, 0.7546], ["O", 0.0158, 0.001, 0.8155], ["O", 0.8342, 0.1612, 0.6455], ["O", 0.9831, 0.5168, 0.6444], ["O", 0.3245, 0.1233, 0.9606], ["Ti", 0.15, 0.6585, 0.6636], ["O", 0.5149, 0.1841, 0.7029], ["O", 0.256, 0.7179, 0.8601], ["O", 0.6939, 0.8419, 0.6428], ["O", 0.3572, 0.8452, 0.797], ["O", 0.1041, 0.7645, 0.6935], ["Ti", 0.0792, 0.6746, 0.8701], ["Ti", 0.0747, 0.6288, 0.7251], ["Ti", 0.7223, 0.8422, 0.6796], ["O", 0.0738, 0.2553, 0.8396], ["O", 0.5044, 0.1401, 0.7946], ["O", 0.185, 0.8318, 0.9618], ["Ta", 0.7286, 0.3767, 0.8731], ["O", 0.7929, 0.3135, 0.6861], ["O", 0.0157, 0.191, 0.69], ["O", 0.459, 0.3382, 0.7437], ["O", 0.3145, 0.0567, 0.8425], ["O", 0.6295, 0.2778, 0.9624], ["Ti", 0.4892, 0.4722, 0.7718], ["Ti", 0.415, 0.9981, 0.8196], ["O", 0.4955, 0.9916, 0.9569], ["Ta", 0.3375, 0.1345, 0.8791], ["O", 0.8182, 0.039, 0.7821], ["Ti", 0.9033, 0.3044, 0.7649], ["O", 0.0509, 0.0174, 0.6437], ["O", 0.6027, 0.4265, 0.6833], ["Ta", 0.614, 0.3552, 0.7243], ["Ta", 0.3788, 0.734, 0.7687], ["O", 0.8102, 0.0346, 0.8434], ["O", 0.1813, 0.0492, 0.6902], ["Ti", 0.8252, 0.6307, 0.7783], ["O", 0.8114, 0.2907, 0.7997], ["Ti", 0.375, 0.6615, 0.8761], ["Ti", 0.6797, 0.0315, 0.8678], ["O", 0.6484, 0.3493, 0.8366], ["Ti", 0.4993, 0.1859, 0.663], ["O", 0.5841, 0.8324, 0.8817], ["Ti", 0.5448, 0.8494, 0.9242], ["Ti", 0.6897, 0.1894, 0.94], ["O", 0.8131, 0.6205, 0.6423], ["O", 0.252, 0.7199, 0.7409], ["O", 0.4866, 0.5192, 0.6402], ["O", 0.8358, 0.176, 0.7352], ["O", 0.8297, 0.836, 0.9042], ["O", 0.8844, 0.8202, 0.6849], ["O", 0.4684, 0.6186, 0.763], ["O", 0.6935, 0.5299, 0.8875], ["O", 0.5228, 0.2449, 0.8879], ["Ta", 0.8211, 0.8306, 0.9439], ["O", 0.7755, 0.7581, 0.8489], ["O", 0.7931, 0.3569, 0.9157], ["O", 0.3459, 0.3899, 0.7976], ["O", 0.0426, 0.2906, 0.7872], ["O", 0.491, 0.4773, 0.9616], ["O", 0.0682, 0.6378, 0.9081], ["O", 0.3045, 0.5017, 0.9023], ["O", 0.4972, 0.6007, 0.8612], ["O", 0.318, 0.3599, 0.6899], ["O", 0.679, 0.8614, 0.9604], ["O", 0.7503, 0.2181, 0.8687], ["O", 0.8421, 0.5536, 0.703], ["O", 0.1649, 0.3097, 0.6401], ["Ti", 0.7422, 0.9828, 0.7469], ["Ti", 0.2034, 0.4136, 0.8108], ["O", 0.9172, 0.5076, 0.8622], ["O", 0.3814, 0.6697, 0.9623], ["O", 0.7113, 0.3278, 0.7537], ["O", 0.9469, 0.6629, 0.8078], ["O", 0.8179, 0.6787, 0.9608], ["Ti", 0.4859, 0.5013, 0.6769], ["Ta", 0.9313, 0.8124, 0.8267], ["Ta", 0.8038, 0.4755, 0.6653], ["O", 0.5339, 0.9944, 0.8443], ["O", 0.2504, 0.5738, 0.7927], ["O", 0.4945, 0.0433, 0.6448], ["O", 0.7172, 0.9922, 0.6956], ["O", 0.9917, 0.48, 0.7503], ["O", 0.8141, 0.1756, 0.9607], ["Ti", 0.3186, 0.9773, 0.9441], ["O", 0.8034, 0.7643, 0.791], ["O", 0.009, 0.484, 0.9595], ["O", 0.5669, 0.6743, 0.9209], ["O", 0.9601, 0.7213, 0.7465], ["Ti", 0.0735, 0.894, 0.6711], ["Ti", 0.9367, 0.1134, 0.8146], ["Ti", 0.8307, 0.7185, 0.7218], ["O", 0.1158, 0.5477, 0.6957], ["O", 0.5838, 0.676, 0.6931], ["O", 0.1469, 0.8187, 0.6425], ["O", 0.6463, 0.0381, 0.9111]]}, "definitions": "The barrier for holes is the channel's valence edge less the insulator's, and that for electrons is the insulator's conduction edge less the channel's. By our own rule, the glass's valence edge passes over one filled level for every 20 anions, which in oxides usually puts it 0.2 to 0.7 eV under the highest, and with nitrogen can put it further. Its conduction edge passes over up to as many empty levels that are spread over fewer than ten atoms.", "run_times": ["r²SCAN and HSE06 on the channel's crystal (4 atoms): 11 s on 16 vCPUs (Intel Xeon).", "melt, quench and vibrations of the glass with PET-MAD, 6 runs (104 atoms): 1,724 to 2,009 s each on 4 vCPUs (AMD EPYC).", "r²SCAN relaxation of the glass in the DFT code, 6 runs (104 atoms): 278 to 1,046 s each on 16 vCPUs (AMD EPYC, Intel Xeon).", "levels of the glass in the DFT code, once with HSE06 and twice with dielectric-dependent PBE0, 6 runs (104 atoms): 408 to 972 s each on 16 vCPUs (AMD EPYC, Intel Xeon).", "melt and quench of the insulator on the channel with PET-MAD, 10 runs (284 atoms): 554 to 1,378 s each on 16 vCPUs (AMD EPYC, Intel Xeon).", "r²SCAN relaxation of the stack in the DFT code, 10 runs (374 atoms): 378 to 1,864 s each on 16 vCPUs (Intel Xeon)."]}